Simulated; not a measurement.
{"formula": "Rb2NaTi3F12", "space_group": "P2_1/m", "property": "orbital make-up of the electronic states", "method": {"name": "r²SCAN+U (U = 1.4 eV on Ti), with Löwdin's projections of the states", "program": "our DFT code", "known_error": "In our tests on eleven compounds of Cr to Ni, VASP's U, which acts on other orbitals than our DFT code's, gave the d states 1 to 9 points more of the valence edge, in one made the lowest empty state another band's, and moved the d states' centre up by up to 0.4 eV and the anion's p down by up to 0.6 in the five where those were compared, while another choice of orbitals often changes a share by 10 to 60% of itself."}, "notes": ["Our DFT code projects the states on free atoms' orbitals, made orthogonal by Löwdin's method, and our own script averages over energy, so counts and shares are approximate.", "A shell's centre is the mean energy of the middle 80% of its filled states, over all its element's atoms, and its marks are the means around their 10% and 90% points. Its count includes its share of the bonds, so a formally empty shell has one too.", "What a shell has below the lowest energy that is counted, as in the 2s bands of N, O and F, is left out, so its count can be short.", "Energies are from the valence-band top, and states are counted down to −12 eV, or −17 for Rb 4p. A shell may have gaps between its marks, so its centre is a mean and needn't be a level. Weight in a distant band can pull a mark far out, and the centre too.", "The U lowers the filled states of the shell that it acts on and raises the empty ones, so these figures depend on its size.", "The shares of the highest filled and the lowest empty state are means over any states that are degenerate with them. Those within 0.3 eV can differ, since a flatter band nearby can outweigh that state.", "The rest of the states lies in shells that aren't named, such as most elements' outer s, or in no orbital, as between the atoms. Most metals' empty p shells aren't projected on, so their neighbours' counts and shares take in part of that weight.", "These states are calculated without spin–orbit coupling, which would split Rb 4p.", "The remaining notes are on the crystal's structure and ground state.", "In our tests on five chlorides and bromides, the gap in r²SCAN with a U was up to 1.5 eV too narrow. We have tested no fluoride, whose gap may be several eV too narrow.", "r²SCAN+U can choose the wrong magnetic order, or give one to a crystal that really has none.", "A U can give moments to a compound with one d electron that really has none, as it does the metal SrVO₃, and VO₂, whose ions really pair."], "caution": "The crystal's structure or ground state is in some doubt; see the notes after the results.", "structure": {"cell": {"a": 7.224, "b": 7.589, "c": 10.226, "beta": 92.43}, "sites": [["Rb", "2e", 0.0196, 0.25, 0.3964], ["Rb", "2e", 0.4741, 0.25, 0.1408], ["Na", "2e", 0.8, 0.25, 0.7424], ["Ti", "2a", 0, 0, 0], ["Ti", "2d", 0.5, 0, 0.5], ["Ti", "2e", 0.3169, 0.25, 0.7875], ["F", "2e", 0.0953, 0.25, 0.6838], ["F", "2e", 0.4435, 0.25, 0.4382], ["F", "2e", 0.5532, 0.25, 0.8736], ["F", "2e", 0.9131, 0.25, 0.9853], ["F", "4f", 0.1205, 0.0417, 0.166], ["F", "4f", 0.255, 0.5621, 0.4436], ["F", "4f", 0.2396, 0.0594, 0.9123], ["F", "4f", 0.4116, 0.0453, 0.6806]], "relaxed_in": "r²SCAN+U (U = 1.4 eV on Ti)", "starting_structure": "a calculated one from the Open Quantum Materials Database"}, "values": {"filled_shells": {"Rb 4p": {"electrons_per_atom": 6.0, "centre_eV": -10.9, "lower_mark_eV": -11.0, "upper_mark_eV": -10.8}, "Ti 3d": {"electrons_per_atom": 2.0, "centre_eV": -3.69, "lower_mark_eV": -7.1, "upper_mark_eV": -0.1}, "F 2p": {"electrons_per_atom": 5.6, "centre_eV": -5.71, "lower_mark_eV": -7.0, "upper_mark_eV": -4.7}}, "shares_within_0.3_eV_of_the_valence_band_top_percent": {"Ti 3d": 85, "F 2p": 13, "the rest": 2}, "shares_within_0.3_eV_of_the_conduction_band_bottom_percent": {"Ti 3d": 89, "F 2p": 9, "the rest": 2}, "shares_of_the_highest_filled_state_percent": {"Ti 3d": 82, "F 2p": 16, "the rest": 2}, "shares_of_the_lowest_empty_state_percent": {"Ti 3d": 91, "F 2p": 8, "the rest": 1}, "other_spins_edge_below_the_valence_band_top_eV": 0.1, "other_spins_edge_above_the_conduction_band_bottom_eV": 0.22, "top_and_bottom_have_opposite_spins": false}, "ground_state": {"method": "r²SCAN+U", "program": "our DFT code", "energy_above_hull_meV_per_atom": 0, "magnetic_order": "ferrimagnetic", "kind_of_order_is_decided_in_this_method": false}, "notes_on_the_results": {"notes": ["The highest energy at which Rb 4p holds most of the states is −10.76 eV, and the next band begins 3.05 eV above that.", "The remaining notes are on the crystal's structure and ground state.", "The magnetic order is undecided, since the lowest states are too close to rank with confidence.", "The electrons with a U may settle in several states, and this is the lowest that a search found in this cell."]}, "run_times": {"this_property": ["Our DFT code, r²SCAN+U single point with density of states (36 atoms, 48 k-points, 384-point k-mesh for the density of states, spin-polarised): 11 min on 16 vCPUs (Intel Xeon)."]}}